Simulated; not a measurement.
{"material": "amorphous Nb₀.₉Zr₀.₁O₂.₄₅ on monolayer WS₂", "family": "amorphous insulators on monolayer channels", "design": {"channel": "WS2", "host": "Nb", "guest": "Zr", "share": 0.1, "nitrogen": 0}, "what": "one periodic stack of amorphous Nb₀.₉Zr₀.₁O₂.₄₅ and monolayer WS₂, with two interfaces", "formula": "Nb28W12Zr3H8O80S24", "method": "A stack is periodic, with one perfect trigonal prismatic sheet of 12 formula units between the two faces of a film of the insulator. The film was melted and quenched alone by the learned potential PET-MAD, with every mass set to 25 u, and four hydrogens on each face, which extra anions balance (two H₂O in an oxide). Restraints kept it within 21 Å, the anions apart, and each hydrogen on an anion near its face. That potential, with D3's dispersion, laid the sheet on the film and set the stack's height. Then r²SCAN+rVV10 relaxed its atoms for up to about eight steps at Γ, and r²SCAN at one other k-point lined up the sheet and the film's middle by the potentials at their atoms. The insulator's edges are medians over 6 cells of the glass alone, which PET-MAD quenched and r²SCAN relaxed. They are from PBE0 with 1/ε∞ of exact exchange, in one snapshot of PET-MAD's zero-point and 300 K vibrations. The sheet is cut from the 2H crystal, as r²SCAN+rVV10 relaxes that. Its edges are the free sheet's in HSE06, each moved as spin–orbit coupling moves r²SCAN's. The code is our DFT code, but for the crystal, the spin–orbit shifts and the glass's ε∞, which are VASP's.", "check_against_measurements": {"summary": "This method failed its check, against 20 barriers for holes by photoemission on MoS₂ and WS₂ of one or more layers. A change of insulator was 1.31 eV off (root mean square), where 0.5 was allowed and predicting no change gives 1.28. The values were 1.0 eV off, and the worst, one each of TiO₂ and ZnO, 2.5 eV. Three changes of channel on silica were 0.95 eV off, against 0.57. Six conduction edges by internal photoemission were from 0.4 eV too low to 1.4 eV too high. These figures are from before hydrogen was tethered to the anions in the melt. The channel's gap, which the barrier for electrons subtracts, is unchecked, as are the density, the permittivity and the bonds.", "properties": {}}, "caveats": ["The barriers rest on the dipoles of the film's faces, which the potential and the assumed amount of hydrogen set, and the standard errors leave that out. The potential feels no long-range field, and nothing keeps a film unpolarised. So a stack's barriers are for the film's middle, between faces whose own can differ by 2 eV. An insulator that is grown on a sheet may meet it quite differently, and its screening of the sheet's gap isn't included.", "A stack has a gap if r²SCAN gives it over 0.3 eV at its one k-point. The others are averaged in, and the mean is unsound if they are the majority.", "By our own rule, a cell is partly crystallised if its cations' strongest Bragg peak is over half a perfect crystal's. Glassy ones have 0.15 to 0.4 of it, and some lie between.", "The hybrid's gaps of these glasses can miss those of real films by about 2 eV either way. Silica's is 9.9 eV against a measured 8.9 (Afanas'ev and Stesmans, 2000).", "The quick quench leaves defects in some films, such as molecules of water, or silicon with under four anions."], "this_stack": {"electron_barrier_ev": 0.388, "hole_barrier_ev": 2.903, "r2scan_gap_at_one_k_point_ev": 1.827}, "mean_of_all_stacks": {"electron_barrier_ev": 0.109, "hole_barrier_ev": 3.181, "percent_with_a_gap": 100.0}, "partly_crystallised": false, "strongest_bragg_peak_of_the_cations": 0.311, "closest_pair_across_without_hydrogen": {"atoms": "S–O", "angstrom": 2.8}, "hydrogens_on_no_anion": 0, "oxygens_with_two_or_more_hydrogens": 1, "quench_ps": 14.4, "structure_from_learned_potential": {"lattice_angstrom": [[10.97, 0.0, 0.0], [-5.485, 9.5, 0.0], [0.0, 0.0, 25.548]], "sites_fractional": [["W", 0.2052, 0.6966, 0.0622], ["S", 0.8714, 0.3634, 0.0012], ["S", 0.8731, 0.3646, 0.1242], ["W", 0.3734, 0.0315, 0.0625], ["S", 0.0387, 0.6974, 0.0013], ["S", 0.0399, 0.6976, 0.1236], ["W", 0.2053, 0.1975, 0.0628], ["S", 0.8729, 0.8647, 0.0017], ["S", 0.8727, 0.8642, 0.1241], ["W", 0.3721, 0.5313, 0.0624], ["S", 0.0388, 0.1963, 0.0017], ["S", 0.0399, 0.1983, 0.1242], ["W", 0.5391, 0.8643, 0.0627], ["S", 0.2053, 0.5297, 0.001], ["S", 0.2042, 0.5295, 0.1227], ["W", 0.5408, 0.364, 0.0628], ["S", 0.2063, 0.031, 0.0022], ["S", 0.206, 0.0308, 0.1236], ["W", 0.7063, 0.6975, 0.0628], ["S", 0.3738, 0.3646, 0.0023], ["S", 0.3739, 0.3659, 0.1228], ["W", 0.8725, 0.0308, 0.0631], ["S", 0.5397, 0.6977, 0.0017], ["S", 0.5383, 0.6974, 0.1235], ["W", 0.7061, 0.1975, 0.0631], ["S", 0.3727, 0.8642, 0.0013], ["S", 0.3715, 0.8644, 0.1229], ["W", 0.8721, 0.5302, 0.0628], ["S", 0.5404, 0.1975, 0.0019], ["S", 0.5384, 0.197, 0.1242], ["W", 0.0385, 0.8637, 0.0628], ["S", 0.7057, 0.5304, 0.0015], ["S", 0.7059, 0.5312, 0.124], ["W", 0.0377, 0.3626, 0.0622], ["S", 0.7059, 0.0309, 0.0018], ["S", 0.7048, 0.0299, 0.1243], ["Nb", 0.6845, 0.4725, 0.733], ["Nb", 0.4676, 0.4362, 0.634], ["O", 0.1077, 0.4171, 0.2552], ["Nb", 0.4151, 0.5072, 0.3502], ["O", 0.4195, 0.1198, 0.4012], ["Nb", 0.6231, 0.3206, 0.3151], ["O", 0.3972, 0.4752, 0.5101], ["O", 0.2256, 0.6824, 0.8188], ["O", 0.723, 0.39, 0.2517], ["Zr", 0.0414, 0.6098, 0.7785], ["O", 0.4055, 0.5935, 0.8864], ["O", 0.185, 0.3469, 0.8113], ["O", 0.3306, 0.3009, 0.5909], ["O", 0.5601, 0.5699, 0.5849], ["O", 0.4383, 0.7515, 0.444], ["O", 0.8099, 0.9212, 0.3677], ["O", 0.0194, 0.7403, 0.5611], ["O", 0.0647, 0.1442, 0.5458], ["Nb", 0.9618, 0.3699, 0.5192], ["O", 0.2281, 0.2995, 0.3397], ["O", 0.3403, 0.4812, 0.6688], ["O", 0.7571, 0.9733, 0.462], ["O", 0.5219, 0.4077, 0.3319], ["O", 0.9321, 0.4607, 0.578], ["O", 0.7863, 0.7951, 0.2633], ["O", 0.6711, 0.1917, 0.8268], ["O", 0.6036, 0.4012, 0.7993], ["O", 0.1657, 0.5776, 0.7141], ["O", 0.5343, 0.8523, 0.8198], ["O", 0.2696, 0.2281, 0.2306], ["O", 0.0716, 0.7931, 0.73], ["O", 0.1635, 0.68, 0.4839], ["Nb", 0.6202, 0.8196, 0.4212], ["O", 0.843, 0.7531, 0.6333], ["O", 0.7706, 0.895, 0.5718], ["O", 0.1238, 0.4018, 0.4765], ["O", 0.4513, 0.2198, 0.8931], ["O", 0.849, 0.4722, 0.7429], ["O", 0.3613, 0.4996, 0.2743], ["O", 0.9819, 0.3213, 0.6617], ["O", 0.1038, 0.6609, 0.2811], ["O", 0.7523, 0.545, 0.5406], ["O", 0.3818, 0.8536, 0.2907], ["O", 0.6459, 0.7003, 0.4739], ["Nb", 0.12, 0.1722, 0.8434], ["O", 0.7342, 0.3308, 0.3698], ["O", 0.8605, 0.1848, 0.5272], ["O", 0.9829, 0.599, 0.6547], ["O", 0.3106, 0.2146, 0.7988], ["O", 0.7879, 0.0565, 0.6522], ["O", 0.9474, 0.1715, 0.8614], ["O", 0.5697, 0.957, 0.3798], ["Nb", 0.3622, 0.1566, 0.4671], ["Nb", 0.3662, 0.6803, 0.6901], ["Nb", 0.0568, 0.7039, 0.3442], ["O", 0.9509, 0.4493, 0.8378], ["O", 0.0242, 0.0069, 0.7963], ["Nb", 0.3918, 0.678, 0.8239], ["Nb", 0.7549, 0.8676, 0.647], ["O", 0.1165, 0.2075, 0.711], ["O", 0.9566, 0.7207, 0.8173], ["O", 0.5809, 0.6806, 0.3655], ["O", 0.8631, 0.4092, 0.4682], ["O", 0.9706, 0.9051, 0.4922], ["O", 0.3453, 0.6936, 0.2115], ["Nb", 0.4257, 0.9748, 0.3562], ["O", 0.8563, 0.5954, 0.3439], ["Nb", 0.8867, 0.0006, 0.5171], ["O", 0.3413, 0.4778, 0.4153], ["O", 0.5044, 0.2995, 0.5035], ["Nb", 0.9476, 0.8296, 0.7615], ["Zr", 0.2917, 0.3555, 0.7445], ["Nb", 0.1696, 0.2888, 0.2738], ["O", 0.7631, 0.0676, 0.7609], ["Nb", 0.0854, 0.7958, 0.4955], ["Nb", 0.5915, 0.5276, 0.5047], ["O", 0.3061, 0.6171, 0.3469], ["O", 0.4163, 0.0219, 0.8059], ["O", 0.2602, 0.9756, 0.4979], ["O", 0.1364, 0.4168, 0.5736], ["O", 0.6594, 0.4903, 0.4367], ["O", 0.0986, 0.9738, 0.8842], ["O", 0.6777, 0.4701, 0.6499], ["O", 0.5728, 0.7493, 0.6679], ["Nb", 0.4766, 0.2115, 0.8258], ["Nb", 0.8259, 0.5079, 0.4152], ["O", 0.962, 0.3061, 0.7573], ["Nb", 0.9215, 0.153, 0.7079], ["O", 0.9965, 0.1059, 0.2797], ["O", 0.753, 0.6639, 0.7421], ["O", 0.3951, 0.5845, 0.7604], ["Nb", 0.8522, 0.6022, 0.6061], ["Nb", 0.8675, 0.2635, 0.8209], ["O", 0.0508, 0.5558, 0.3874], ["O", 0.9571, 0.7, 0.4366], ["Nb", 0.9106, 0.9269, 0.3127], ["O", 0.5878, 0.1741, 0.7249], ["O", 0.4712, 0.3708, 0.7095], ["O", 0.5036, 0.129, 0.3033], ["O", 0.047, 0.8797, 0.3315], ["O", 0.2379, 0.2191, 0.4684], ["O", 0.2474, 0.8296, 0.3796], ["O", 0.2779, 0.6652, 0.6267], ["Nb", 0.2196, 0.3281, 0.5328], ["O", 0.226, 0.2362, 0.9047], ["Nb", 0.2599, 0.6145, 0.2694], ["Zr", 0.2355, 0.5915, 0.4272], ["O", 0.8865, 0.9411, 0.7065], ["Nb", 0.079, 0.5015, 0.6367], ["Nb", 0.5647, 0.0299, 0.7625], ["O", 0.4382, 0.8601, 0.7195], ["H", 0.6965, 0.7132, 0.2704], ["H", 0.3306, 0.2795, 0.2017], ["H", 0.4229, 0.9004, 0.2581], ["H", 0.8206, 0.456, 0.245], ["H", 0.1475, 0.9783, 0.9163], ["H", 0.4659, 0.6262, 0.9168], ["H", 0.0591, 0.8809, 0.8682], ["H", 0.3179, 0.2377, 0.907]]}, "structure_after_r2scan": {"lattice_angstrom": [[10.97, 0.0, 0.0], [-5.485, 9.5, 0.0], [0.0, 0.0, 25.548]], "sites_fractional": [["W", 0.2275, 0.7064, 0.0615], ["S", 0.8931, 0.3727, 0.0001], ["S", 0.8948, 0.3736, 0.1232], ["W", 0.3952, 0.0405, 0.0613], ["S", 0.0607, 0.7067, 0.0001], ["S", 0.0614, 0.7064, 0.1232], ["W", 0.227, 0.2067, 0.0615], ["S", 0.8938, 0.8733, 0.0005], ["S", 0.8941, 0.8726, 0.1236], ["W", 0.3937, 0.5406, 0.0614], ["S", 0.0591, 0.2051, 0.0005], ["S", 0.061, 0.2072, 0.1233], ["W", 0.5607, 0.8737, 0.0618], ["S", 0.2267, 0.5395, 0.9997], ["S", 0.2254, 0.5378, 0.1221], ["W", 0.5623, 0.3734, 0.0617], ["S", 0.2275, 0.0398, 0.0007], ["S", 0.228, 0.0401, 0.1228], ["W", 0.7276, 0.7064, 0.0619], ["S", 0.3955, 0.3741, 0.0007], ["S", 0.3953, 0.3745, 0.1222], ["W", 0.8938, 0.0395, 0.0622], ["S", 0.5614, 0.7073, 0.0005], ["S", 0.5603, 0.7066, 0.1232], ["W", 0.7276, 0.2066, 0.0621], ["S", 0.3945, 0.8733, 0.9999], ["S", 0.3939, 0.8745, 0.1226], ["W", 0.8944, 0.54, 0.0616], ["S", 0.5628, 0.2072, 0.0004], ["S", 0.5607, 0.2062, 0.1235], ["W", 0.0605, 0.8728, 0.0619], ["S", 0.7279, 0.5401, 0.0002], ["S", 0.7282, 0.5402, 0.1233], ["W", 0.06, 0.3725, 0.0612], ["S", 0.7279, 0.0403, 0.0006], ["S", 0.727, 0.0395, 0.1236], ["Nb", 0.6777, 0.4637, 0.7327], ["Nb", 0.4613, 0.4316, 0.6342], ["O", 0.1041, 0.4203, 0.2551], ["Nb", 0.4056, 0.5037, 0.3507], ["O", 0.412, 0.1168, 0.4026], ["Nb", 0.6109, 0.3156, 0.3142], ["O", 0.3911, 0.4744, 0.5111], ["O", 0.2146, 0.6752, 0.819], ["O", 0.7113, 0.3896, 0.2514], ["Zr", 0.0314, 0.6012, 0.7788], ["O", 0.4025, 0.5885, 0.8848], ["O", 0.1782, 0.3416, 0.8106], ["O", 0.3242, 0.2987, 0.5909], ["O", 0.5538, 0.5672, 0.5858], ["O", 0.4329, 0.7494, 0.4454], ["O", 0.8031, 0.9196, 0.3679], ["O", 0.0126, 0.7374, 0.5627], ["O", 0.0596, 0.1427, 0.5468], ["Nb", 0.9547, 0.3695, 0.5187], ["O", 0.2216, 0.3034, 0.3395], ["O", 0.3333, 0.4766, 0.669], ["O", 0.7526, 0.9707, 0.463], ["O", 0.5126, 0.404, 0.333], ["O", 0.9257, 0.459, 0.5784], ["O", 0.7852, 0.7962, 0.264], ["O", 0.6599, 0.1824, 0.8277], ["O", 0.5986, 0.3956, 0.7994], ["O", 0.1565, 0.5674, 0.7137], ["O", 0.5236, 0.8497, 0.8192], ["O", 0.2689, 0.2374, 0.2301], ["O", 0.066, 0.7879, 0.7294], ["O", 0.1529, 0.6719, 0.4858], ["Nb", 0.6141, 0.8188, 0.4211], ["O", 0.836, 0.7481, 0.635], ["O", 0.7672, 0.8934, 0.5732], ["O", 0.1159, 0.3983, 0.4769], ["O", 0.4442, 0.2127, 0.8932], ["O", 0.8415, 0.4614, 0.7414], ["O", 0.3588, 0.5039, 0.2748], ["O", 0.973, 0.3142, 0.6608], ["O", 0.0995, 0.6617, 0.2821], ["O", 0.7453, 0.5419, 0.5411], ["O", 0.3746, 0.8521, 0.2921], ["O", 0.6405, 0.6978, 0.4749], ["Nb", 0.1147, 0.1664, 0.8432], ["O", 0.7256, 0.3311, 0.3685], ["O", 0.8569, 0.1846, 0.528], ["O", 0.974, 0.5932, 0.6558], ["O", 0.3051, 0.2111, 0.7992], ["O", 0.7766, 0.049, 0.6542], ["O", 0.9409, 0.1647, 0.8604], ["O", 0.5629, 0.9549, 0.3812], ["Nb", 0.3552, 0.1533, 0.4684], ["Nb", 0.3591, 0.6763, 0.6898], ["Nb", 0.0519, 0.704, 0.3448], ["O", 0.9388, 0.4378, 0.8356], ["O", 0.0211, 0.0025, 0.7951], ["Nb", 0.383, 0.6748, 0.824], ["Nb", 0.7461, 0.8623, 0.6481], ["O", 0.1113, 0.2025, 0.7101], ["O", 0.947, 0.7125, 0.8165], ["O", 0.5744, 0.678, 0.3677], ["O", 0.8535, 0.4052, 0.4679], ["O", 0.9658, 0.9032, 0.4935], ["O", 0.3457, 0.6978, 0.2123], ["Nb", 0.418, 0.9727, 0.3579], ["O", 0.8521, 0.5976, 0.3448], ["Nb", 0.8818, 0.9984, 0.5179], ["O", 0.3334, 0.4757, 0.4162], ["O", 0.4976, 0.2964, 0.5046], ["Nb", 0.9421, 0.8238, 0.7608], ["Zr", 0.2854, 0.3526, 0.7447], ["Nb", 0.1628, 0.2908, 0.2729], ["O", 0.7557, 0.0674, 0.7626], ["Nb", 0.0786, 0.7911, 0.4969], ["Nb", 0.5854, 0.5256, 0.505], ["O", 0.3015, 0.6173, 0.348], ["O", 0.4055, 0.016, 0.8044], ["O", 0.253, 0.9706, 0.4984], ["O", 0.1301, 0.4153, 0.5738], ["O", 0.6513, 0.4874, 0.4366], ["O", 0.0959, 0.9698, 0.8833], ["O", 0.6712, 0.4631, 0.6498], ["O", 0.5631, 0.7413, 0.6685], ["Nb", 0.4709, 0.2072, 0.8262], ["Nb", 0.8181, 0.5054, 0.4148], ["O", 0.9596, 0.3, 0.7569], ["Nb", 0.917, 0.1491, 0.7085], ["O", 0.9934, 0.1073, 0.2811], ["O", 0.7478, 0.656, 0.7407], ["O", 0.3864, 0.582, 0.7605], ["Nb", 0.845, 0.5984, 0.6069], ["Nb", 0.8558, 0.2505, 0.8198], ["O", 0.0435, 0.5538, 0.3881], ["O", 0.9492, 0.6962, 0.4385], ["Nb", 0.9072, 0.9278, 0.3136], ["O", 0.5817, 0.1756, 0.7263], ["O", 0.4651, 0.3673, 0.7097], ["O", 0.4921, 0.1234, 0.3037], ["O", 0.0431, 0.8801, 0.3331], ["O", 0.2322, 0.2176, 0.4685], ["O", 0.242, 0.8254, 0.3821], ["O", 0.2692, 0.6606, 0.6269], ["Nb", 0.2126, 0.3266, 0.5327], ["O", 0.223, 0.2343, 0.9035], ["Nb", 0.2589, 0.6182, 0.2695], ["Zr", 0.2301, 0.5911, 0.4273], ["O", 0.8784, 0.9358, 0.7072], ["Nb", 0.0708, 0.4956, 0.6373], ["Nb", 0.5543, 0.0261, 0.762], ["O", 0.4305, 0.8564, 0.7181], ["H", 0.6881, 0.7253, 0.2697], ["H", 0.3344, 0.2942, 0.2028], ["H", 0.4106, 0.9026, 0.2596], ["H", 0.8063, 0.4665, 0.2469], ["H", 0.1459, 0.9743, 0.9152], ["H", 0.4712, 0.6274, 0.9127], ["H", 0.054, 0.876, 0.8679], ["H", 0.3118, 0.2319, 0.9086]]}, "definitions": "The barrier for holes is the channel's valence edge less the insulator's, and that for electrons is the insulator's conduction edge less the channel's. By our own rule, the glass's valence edge passes over one filled level for every 20 anions, which in oxides usually puts it 0.2 to 0.7 eV under the highest, and with nitrogen can put it further. Its conduction edge passes over up to as many empty levels that are spread over fewer than ten atoms.", "run_times": ["r²SCAN and HSE06 on the channel in our DFT code, 2 runs (3 to 12 atoms): 22 to 28 s each on 16 vCPUs (AMD EPYC, Intel Xeon).", "melt, quench and vibrations of the glass with PET-MAD, 6 runs (100 atoms): 1,898 to 2,114 s each on 4 vCPUs (AMD EPYC).", "r²SCAN relaxation of the glass in our DFT code, 6 runs (100 atoms): 199 to 458 s each on 16 vCPUs (AMD EPYC).", "levels of the glass in our DFT code, once with HSE06 and twice with dielectric-dependent PBE0, 6 runs (100 atoms): 321 to 491 s each on 16 vCPUs (AMD EPYC, Intel Xeon).", "melt and quench of the film with PET-MAD, 16 runs (119 atoms): 1,903 to 3,352 s each on 4 vCPUs (AMD EPYC).", "relaxation of the sheet on the film with PET-MAD and D3, 16 runs (155 atoms): 372 to 665 s each on 4 vCPUs (AMD EPYC, Intel Xeon).", "r²SCAN+rVV10 relaxation of the stack in our DFT code, 16 runs (155 atoms): 57 to 175 s each on 16 vCPUs (AMD EPYC, Intel Xeon)."]}